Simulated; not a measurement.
{"formula": "CsKFe2I8", "space_group": "C2/m", "property": "band gap", "method": {"name": "HSE06, without phonons or spin–orbit coupling, but for the values that name the coupling", "program": "dft", "known_error": "In our tests on 44 magnetic insulators of 3d metals, HSE06 missed the measured gap, mostly an edge of absorption, by 0.7 eV on average, and was usually too wide."}, "notes": ["Whether the gap is direct is judged in the zone of the magnetic cell, which is twice as large as the crystal's primitive cell and folds its bands.", "That is with the moments along c, and is only an estimate, since a magnet's band edges may be other states in the two methods.", "The remaining notes are on the crystal's structure and ground state.", "r²SCAN+U+rVV10 can choose the wrong magnetic order, or give one to a crystal that really has none."], "caution": "The crystal's structure or ground state is in some doubt; see the notes after the results.", "structure": {"cell": {"a": 14.183, "b": 8.008, "c": 11.819, "beta": 125.98}, "sites": [["Cs", "2a", 0, 0, 0], ["K", "2d", 0, 0.5, 0.5], ["Fe", "4i", 0.2278, 0, 0.7903], ["I", "4i", 0.0118, 0, 0.6871], ["I", "4i", 0.3636, 0, 0.0573], ["I", "8j", 0.238, 0.2481, 0.3163]], "relaxed_in": "r²SCAN+U+rVV10 (U = 2.5 eV on Fe)", "starting_structure": "a calculated one from the Alexandria database"}, "values": {"band_gap_eV": 2.18, "gap_type": "indirect", "least_direct_gap_eV": 2.23, "band_gap_with_spin_orbit_eV": 2.07, "sizes_of_the_largest_moments_within_atomic_spheres_μB": {"Fe": 3.89, "I": 0.12}}, "ground_state": {"method": "r²SCAN+U+rVV10", "program": "dft", "energy_above_hull_meV_per_atom": 72, "band_gap_eV": 1.4, "band_gap_with_spin_orbit_eV": 1.29, "magnetic_order": "antiferromagnetic"}, "notes_on_the_results": {"notes": ["The gap with spin–orbit coupling is HSE06's, less the 0.11 eV that the coupling takes from the gap in r²SCAN+U+rVV10 on this structure.", "The remaining notes are on the crystal's structure and ground state.", "The crystal's relaxation began in space group P-3m1 with 12 atoms in the primitive cell, and didn't keep that symmetry.", "The ground state's band edges weren't searched for again with spin–orbit coupling, so its gap with that may be too wide."]}, "run_times": {"this_property": ["HSE06 single point with band energies (24 atoms, 9 k-points, bands at 8 k-points, spin-polarised): 5.2 min on 32 vCPUs (Intel Xeon)."]}}